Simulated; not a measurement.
{"formula": "TlCuZrF7", "space_group": "Cmcm", "property": "Bader charges", "method": {"name": "r²SCAN+U (U = 3 eV on Cu), with Bader's analysis of the density", "program": "our DFT code", "known_error": "In our tests on over 100 crystals, our DFT code's and VASP's mean charges of an element differed by 0.01 e in the median, and by about 0.3 e at most, in perchlorates, where our DFT code's match a calculation with all the electrons."}, "notes": ["A Bader charge is not an oxidation state: in a salt it's usually smaller, and in an alloy it also counts how the atoms share the space.", "Our own script averages the atoms' charges, and gives any maximum of the density on a bond between two like atoms of a non-metal or metalloid to those atoms.", "The values leave out spin–orbit coupling.", "The remaining notes are on the crystal's structure and ground state.", "In our tests on five chlorides and bromides, the gap in r²SCAN with a U was up to 1.5 eV too narrow. We have tested no fluoride, whose gap may be several eV too narrow.", "r²SCAN+U can choose the wrong magnetic order, or give one to a crystal that really has none.", "Where Cu is beyond divalent, the gap and the moments can be false: r²SCAN with a U gave both to LaCuO₃, whose films are paramagnetic metals (Wang et al., arXiv:2504.07369, 2025)."], "values": {"mean_charges_e": {"Tl": 0.92, "Cu": 1.5, "Zr": 2.88, "F": -0.76}, "mean_basin_volumes_Å3": {"Tl": 29.7, "Cu": 8.8, "Zr": 9.5, "F": 14.2}}, "structure": {"cell": {"a": 6.415, "b": 11.555, "c": 7.949}, "sites": [["Tl", "4a", 0, 0, 0], ["Cu", "4c", 0, 0.3196, 0.25], ["Zr", "4c", 0, 0.6821, 0.25], ["F", "4c", 0, 0.5066, 0.25], ["F", "8f", 0, 0.3059, 0.0057], ["F", "8g", 0.1963, 0.8354, 0.25], ["F", "8g", 0.196, 0.1349, 0.25]], "relaxed_in": "r²SCAN+U (U = 3 eV on Cu)", "starting_structure": "a calculated one from the Open Quantum Materials Database"}, "ground_state": {"method": "r²SCAN+U", "program": "our DFT code", "energy_above_hull_meV_per_atom": 29, "magnetic_order": "antiferromagnetic"}, "run_times": {"this_property": ["Our DFT code, r²SCAN+U single point with Bader charges (40 atoms, 72 k-points, spin-polarised): 76 s on 16 vCPUs (AMD EPYC)."]}}